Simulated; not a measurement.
{"formula": "Nb3Sb", "space_group": "Pm-3n", "property": "electric field gradients and quadrupole couplings", "method": {"name": "r²SCAN", "program": "dft", "known_error": "In our tests on 74 crystals, 83 quadrupole couplings of various elements lay typically 10% from the measured ones, and within 25% four times in five, though small ones can be far off."}, "notes": ["The gradients are for atoms at rest. Vzz is the tensor's principal value of largest size. A coupling is the size of eQVzz/h, for the isotope's tabulated quadrupole moment Q (Stone, IAEA, INDC(NDS)-0833, 2021).", "Spin–orbit coupling is left out, which can move the gradients at and beside Sb. In our tests it moved some heavy elements' by next to nothing, and Bi's in Bi₂Se₃ by over half."], "structure": {"cell": {"a": 5.281}, "sites": [["Nb", "6c", 0.25, 0, 0.5], ["Sb", "2a", 0, 0, 0]], "relaxed_in": "r²SCAN", "starting_structure": "a measured one from the Crystallography Open Database"}, "values": {"sites": {"Nb": {"Vzz_1e21_V_per_m2": 1.91, "asymmetry": 0.0, "Vzz_axis": "along ⟨100⟩ (towards a neighbouring Nb)", "isotope": "93Nb", "quadrupole_coupling_size_MHz": 14.8, "highest_NQR_line_MHz": 2.46}, "Sb": {"Vzz_1e21_V_per_m2": 0.0}}}, "ground_state": {"method": "r²SCAN", "program": "dft", "energy_above_hull_meV_per_atom": 0, "magnetic_order": "none"}, "notes_on_the_results": {"notes": ["By Löwdin's projections, Nb's d orbitals hold 4.46 electrons, and dxy + dx²−y² − (dxz + dyz)/2 − dz² is −0.02, with z along the axis of Vzz. These counts move charge from anions to cations, so they compare only between sites with like neighbours, and to about 0.03 electron. A positive imbalance makes Vzz more positive, but uneven p orbitals, which aren't counted, often outweigh it."]}, "run_times": {"this_property": ["r²SCAN single point with electric field gradients, 2 runs (8 atoms): 8 s (1,372 k-points) and 12 s (2,916 k-points) on 4 vCPUs (AMD EPYC).", "r²SCAN single point (8 atoms, 686 k-points): 9 s on 4 vCPUs (AMD EPYC).", "Together these used 1.9 vCPU-minutes."]}}